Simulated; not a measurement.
{"formula": "LaPt3Ge", "space_group": "I4mm", "property": "Bader charges", "method": {"name": "r²SCAN, with Bader's analysis of the density", "program": "our DFT code", "known_error": "In our tests on over 100 crystals, our DFT code's and VASP's mean charges of an element differed by 0.01 e in the median, and by about 0.3 e at most, in perchlorates, where our DFT code's match a calculation with all the electrons."}, "notes": ["Sites are numbered by element in the order of the structure's list, and are given only where an element's atoms differ by 0.05 e or more.", "A Bader charge is not an oxidation state: in a salt it's usually smaller, and in an alloy it also counts how the atoms share the space.", "Our own script averages the atoms' charges, and gives any maximum of the density on a bond between two like atoms of a non-metal or metalloid to those atoms.", "Electrons between the atoms, as in an electride, count as an atom's unless the density has a maximum there.", "The values leave out spin–orbit coupling."], "values": {"mean_charges_e": {"La": 1.69, "Pt": -0.73, "Ge": 0.49}, "charges_of_unlike_sites_e": {"Pt1": -0.93, "Pt2": -0.63}, "mean_basin_volumes_Å3": {"La": 19.9, "Pt": 20.8, "Ge": 13.7}}, "structure": {"cell": {"a": 4.139, "c": 11.222}, "sites": [["La", "2a", 0, 0, 0], ["Pt", "2a", 0, 0, 0.419], ["Pt", "4b", 0, 0.5, 0.2531], ["Ge", "2a", 0, 0, 0.6326]], "relaxed_in": "r²SCAN", "starting_structure": "a calculated one from the Alexandria database"}, "ground_state": {"method": "r²SCAN", "program": "our DFT code", "energy_above_hull_meV_per_atom": 16, "magnetic_order": "none"}, "notes_on_the_results": {"notes": ["The remaining notes are on the crystal's structure and ground state.", "The crystal lies 16 meV per atom above another structure of this formula, one built by analogy with a form of LaPd₃Ge, in space group Cmcm."]}, "run_times": {"this_property": ["Our DFT code, r²SCAN single point with Bader charges (5 atoms, 864 k-points): 26 s on 4 vCPUs (Intel Xeon)."]}}